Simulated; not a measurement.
{"step": "Ta(CH3C(CH2)(CH3)N)(N(CH3)2)3* → Ta(N(CH3)2)3* + CH3C(CH2)(CH3)N*", "face": "ε-TaN(10-11)", "about": "Part of a network of reactions for the thermal atomic layer deposition of TaN on itself. The slab was cut from the crystal at rev-vdW-DF2's lattice (a = 5.210, c = 2.913 Å), and is 9.2 Å thick, with its lowest 58% of atoms held and N outermost. In rev-vdW-DF2 it had the lowest surface energy of 12 endings with the film's own formula, of 4 low-index faces that aren't polar, each in its smallest cell. In rev-vdW-DF2's tests of this slab with Cl, CO and an adatom, a finer k-mesh than the energies' moved an energy of adsorption by up to 0.02 eV (0.7%), a wider cell (where the site was the same) by 0.006 eV (0.3%), and more held layers by 0.03 eV (1.1%), where the percentages are of those energies' mean size. Vibrations are taken on a rigid slab, so by the reduced mass the stretch of a bond to one of its N, other than H's, can be a quarter or more too low. The film is taken to be this form of the crystal, though it may grow in another, or be amorphous.", "method": "Plane-wave PAW DFT in our DFT code. rev-vdW-DF2 made the structures and vibrations, from starts that learned potentials proposed, and r²SCAN+rVV10, optB88-vdW and RPBE are single points on those structures. optB88-vdW is close kin to rev-vdW-DF2, so their agreement shows little, and RPBE has no dispersion, so it binds large fragments too weakly. A star marks what is adsorbed. Each fragment is alone in its cell on a clean face, where a film that grows is crowded and rough. Energies are electronic, with no zero-point energy unless they say so. The slab is Ta84N84, with its lowest 98 atoms held, in a cell of 1.96 nm² by 27.5 Å, with a dipole correction. Its k-mesh is 2×2 shifted for structures and 2×2 shifted for energies, which are extrapolated from a Gaussian smearing of 0.2 eV. Each energy had a search for lower electronic states. rev-vdW-DF2's also tested for a magnet, and the other methods have spin only where it found one. Wavenumbers are with the slab held still, so by the reduced mass the stretch of a bond to one of its atoms is too low, by up to about half where that atom is much the lighter. Reactants and products are each at their lowest found, and apart, from runs that aren't among those timed here. Atoms count as bonded within 1.22 times the sum of their covalent radii plus 0.1 Å, and hollows of different stacking aren't told apart.", "search": "The learned potential PET-MAD began 18 scans and 40 guesses with the bonds half made, and refined the lowest, which it also tried at 24 other places. Another learned potential climbed from 32 copies of the lowest tops. DFT tried 4 of the lowest paths, and a lower one may exist. Moves between sites and conformers are taken to be faster than the step. One calculator jumped between all these structures, which is the likely cause of any warning on its trajectory's energy.", "known_errors": ["Against 15 barriers of small molecules on Ru, Rh, Ir and NiAl, derived from measurements (three are those of functionals that match molecular beams, one of them RPBE), the mean absolute error was 0.41 eV (46% of the mean size) in rev-vdW-DF2, 0.50 (55%) in r²SCAN+rVV10, 0.35 (39%) in optB88-vdW and 0.16 (18%) in RPBE. On average rev-vdW-DF2 put the 7 from the gas 0.56 eV (77%) too low, the 5 splittings on the surface 0.29 eV (31%) too low and the 3 recombinations 0.28 eV (22%) too high. In rev-vdW-DF2, 29 differences between them of over 0.2 eV (0.87 on average) were 58% off, and 86% had the right sign. So rev-vdW-DF2 missed our pass mark (0.2 eV and 25%, with differences under 50% off and 85% right in sign). RPBE met it. Trends between faces are barely tested. No measured case had a halogen, a precursor or a large ligand, or was on Mo or a silicide.", "In all 26 whole reactions that were checked against tabulated enthalpies (of metal halides, carbonyls and RuO₄), all four methods put the way from the gaseous precursor to the film too far uphill, by a mean 1.6 to 1.9 eV a molecule (47% to 57% of the mean size). Their spread doesn't show this error, and how it's shared among the steps is unknown.", "A random 162 steps were searched again on PET-MAD alone, about three times as hard and from another seed. In rev-vdW-DF2 its top was over 0.1 eV lower (about 14% of a typical barrier) in 24, and that much higher in 11. Only 10 of the lower ones were converged saddles that lead to the products, and those were at most 0.5 eV lower.", "As a test of the program alone, VASP made r²SCAN+rVV10 single points on the same structures for 1099 steps of smaller fragments without spin. Its barriers differed from our DFT code's by a mean 0.004 eV (0.6% of their mean size), and by at most 0.03."], "outcome": "The top is a saddle that was converged on DFT's forces, with a negative curvature along its mode. DFT relaxations from its two sides gave the structures before and after it. Those could stop at 0.05 eV/Å, so either may be a shelf and no true minimum.", "top_above_the_reactants_eV": {"rev-vdW-DF2": 1.5, "r²SCAN+rVV10": 1.61, "optB88-vdW": 1.58, "RPBE": 1.85, "range": "0.35 eV, 21% of their mean size (0.11 eV without RPBE)"}, "reaction_energy_eV": {"rev-vdW-DF2": -1.23, "r²SCAN+rVV10": -1.18, "optB88-vdW": -1.14, "RPBE": -1.09, "range": "0.14 eV, 12% of their mean size (0.09 eV without RPBE)", "signs": "agree"}, "rates": {"about": "By transition-state theory, at kT/h over the highest in free energy of the top and the two sides, with no tunnelling, diffusion or count of equivalent paths. Where two fragments meet, a constant is per site, and is to be multiplied by both coverages. The adsorbate's atoms vibrate harmonically on a rigid slab, with imaginary modes and those under 50 cm⁻¹ raised to that, which understates the entropy of what is loosely bound.", "°C": [200, 300, 400], "forward": {"rev-vdW-DF2_zero_point_change_to_the_top_eV": -0.06, "rev-vdW-DF2_prefactor_over_the_top_at_300_°C_per_s": "4.2e+12", "log10_rate_constant_per_s": {"rev-vdW-DF2": [-2.8, -0.1, 1.9], "r²SCAN+rVV10": [-3.9, -1.0, 1.1], "optB88-vdW": [-3.6, -0.8, 1.3], "RPBE": [-6.5, -3.1, -0.7], "range": [3.7, 3.0, 2.6], "range_without_RPBE": [1.1, 0.9, 0.8]}}, "backward": {"rev-vdW-DF2_zero_point_change_to_the_top_eV": 0.0, "rev-vdW-DF2_prefactor_over_the_top_at_300_°C_per_s": "1.6e+12", "log10_rate_constant_per_s": {"rev-vdW-DF2": [-16.8, -11.7, -8.2], "r²SCAN+rVV10": [-17.5, -12.3, -8.6], "optB88-vdW": [-16.7, -11.7, -8.1], "RPBE": [-19.0, -13.6, -9.8], "range": [2.3, 1.9, 1.7], "range_without_RPBE": [0.8, 0.6, 0.5]}}}, "in_rev-vdW-DF2": {"apart": {"Ta(CH3C(CH2)(CH3)N)(N(CH3)2)3*": "Ta to 1 N and 2 Ta; C to 1 Ta; N to 1 Ta (×2)", "Ta(N(CH3)2)3*": "Ta to 1 N and 4 Ta; N to 1 Ta (×2)", "CH3C(CH2)(CH3)N*": "C to 1 Ta; N to 3 Ta"}, "along_the_path": {"before": {"eV_against_the_top_on_the_structures_mesh": -0.99, "parting_Ta1–N14_Å": 1.96, "bonded": "Ta to 1 N and 2 Ta; C to 1 Ta; N to 1 Ta (×2)"}, "top": {"eV_against_the_top_on_the_structures_mesh": 0.0, "parting_Ta1–N14_Å": 2.69, "bonded": "Ta to 1 N and 2 Ta; C to 1 Ta; N to 2 Ta; N to 1 Ta"}, "after": {"eV_against_the_top_on_the_structures_mesh": -0.66, "parting_Ta1–N14_Å": 4.32, "bonded": "Ta to 1 N and 2 Ta; C to 1 Ta; N to 3 Ta; N to 1 Ta"}}, "at_the_top": {"bonds_to_the_slab_Å": {"Ta1–N(s)": [1.95], "Ta1–Ta(s)": [3.11, 3.19], "C2–Ta(s)": [2.29], "N14–Ta(s)": [2.18, 2.29], "N37–Ta(s)": [2.28]}, "own_bonds_Å": {"C2–C5": 1.57, "C5–C6": 1.55, "C5–C10": 1.53, "Ta1–N14": 2.69, "C5–N14": 1.52, "Ta1–N19": 2.0, "C15–N19": 1.47, "N19–C20": 1.45, "Ta1–N28": 1.98, "C24–N28": 1.47, "N28–C29": 1.46, "Ta1–N37": 2.2, "C33–N37": 1.48, "N37–C38": 1.48}, "bader_charge_e": -0.7, "bader_charges_e": {"Ta1": 2.3, "C2": -0.39, "C5": 0.32, "C6": 0.01, "C10": 0.0, "N14": -1.31, "C15": 0.31, "N19": -1.12, "C20": 0.32, "C24": 0.31, "N28": -1.14, "C29": 0.34, "C33": 0.29, "N37": -1.17, "C38": 0.28}, "work_function_eV": {"clean": 4.27, "with_it": 3.29}, "d_band_centre_of_the_bonded_atoms_when_clean_eV": 0.83, "largest_move_of_a_slab_atom_Å": 0.31, "wavenumbers_cm-1": "105i 52 73 79 88 98 107 116 133 143 147 162 169 179 191 192 211 216 224 228 232 239 246 259 267 273 273 293 307 314 327 340 364 368 392 410 419 479 496 508 527 537 544 621 727 818 863 893 899 926 934 952 997 1005 1016 1021 1033 1053 1054 1064 1096 1102 1106 1111 1113 1119 1121 1122 1196 1197 1224 1233 1326 1345 1358 1372 1375 1377 1385 1400 1402 1407 1410 1411 1414 1417 1425 1428 1429 1432 1439 1441 1446 1447 1457 1460 1463 2834 2870 2875 2876 2882 2884 2888 2912 2916 2917 2924 2928 2930 2936 2953 2959 2990 2990 2999 3000 3013 3014 3019 3048 3060 3092", "structure_Å": "Ta1 0.00 0.00 1.93; C2 3.69 0.71 1.56; H3 3.11 -0.18 1.85; H4 4.57 0.75 2.25; C5 2.78 1.94 1.88; C6 2.30 1.90 3.35; H7 1.62 2.74 3.55; H8 1.78 0.96 3.58; H9 3.16 1.96 4.03; C10 3.54 3.27 1.86; H11 4.44 3.21 2.49; H12 3.93 3.59 0.87; H13 2.90 4.10 2.21; N14 1.56 1.96 0.96; C15 1.07 -1.11 4.48; H16 0.40 -0.31 4.80; H17 2.06 -0.91 4.93; H18 0.71 -2.07 4.88; N19 1.19 -1.18 3.02; C20 2.17 -2.20 2.68; H21 1.86 -3.19 3.09; H22 2.29 -2.30 1.60; H23 3.15 -1.96 3.13; C24 -1.48 2.47 2.70; H25 -0.95 2.73 1.78; H26 -2.56 2.57 2.52; H27 -1.18 3.19 3.48; N28 -1.14 1.11 3.12; C29 -1.83 0.77 4.35; H30 -1.48 1.41 5.19; H31 -2.92 0.94 4.25; H32 -1.68 -0.28 4.63; C33 -2.83 -1.38 2.09; H34 -2.97 -1.44 3.18; H35 -3.13 -0.38 1.74; H36 -3.50 -2.14 1.64; N37 -1.42 -1.66 1.73; C38 -1.09 -2.98 2.32; H39 -1.09 -2.92 3.43; H40 -0.10 -3.31 1.98; H41 -1.84 -3.73 2.01; Ta(s) 1.54 0.52 -0.81; Ta(s) -0.88 -1.74 -0.49; N(s) -0.37 0.20 0.03; Ta(s) 4.75 0.24 -0.41; Ta(s) 1.21 3.64 -0.38"}}, "notes": ["Whatever has over nine atoms other than H is in a wider cell than the rest. Each energy is taken against its own cell's clean slab."], "run_times": ["a search for a fragment's poses with the learned potential PET-MAD (209 atoms): 2,455 s on 16 vCPUs (AMD EPYC).", "a search for a step's saddles with the learned potential PET-MAD (209 atoms): 2,133 s on 16 vCPUs (AMD EPYC).", "rev-vdW-DF2 search for a saddle and its ends in our DFT code, with the learned potential PET-MAD choosing the steps, 2 runs (209 atoms): 5,464 to 25,963 s each on 16 vCPUs (Intel Xeon).", "rev-vdW-DF2 relaxation of a slab in our DFT code (168 atoms): 202 s on 16 vCPUs (Intel Xeon).", "a run of our DFT code that needed more memory, 2 runs (168 to 209 atoms): 312 to 413 s each on 16 vCPUs (AMD EPYC).", "rev-vdW-DF2 single point on a slab in our DFT code, with a search for lower electronic states, 2 runs (168 to 209 atoms): 890 to 2,133 s each on 32 vCPUs (AMD EPYC, Intel Xeon).", "r²SCAN+rVV10 single point on a slab in our DFT code, with a search for lower electronic states, 2 runs (168 to 209 atoms): 602 to 1,000 s each on 16 vCPUs (AMD EPYC, Intel Xeon).", "optB88-vdW single point on a slab in our DFT code, with a search for lower electronic states, 2 runs (168 to 209 atoms): 283 to 496 s each on 16 vCPUs (Intel Xeon).", "RPBE single point on a slab in our DFT code, with a search for lower electronic states, 2 runs (168 to 209 atoms): 240 to 431 s each on 16 vCPUs (AMD EPYC, Intel Xeon).", "rev-vdW-DF2 single point on a slab in our DFT code, with a search for lower electronic states (168 atoms): 192 s on 16 vCPUs (AMD EPYC).", "searches for saddles and their ends with a learned potential, and not DFT (209 atoms): 38 s on one shared H100.", "rev-vdW-DF2 force constants of an adsorbate by finite differences in our DFT code, 7 runs (209 atoms): 3,159 to 5,024 s each on 16 vCPUs (AMD EPYC)."]}